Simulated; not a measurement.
{"material": "amorphous SiO₂/largely crystalline HfO₂ with an oxide layer of 75% Ta and 25% Ga", "family": "dipole layers between amorphous silica and largely crystalline hafnia", "design": {"dopant": "Ga", "codopant": "Ta", "share": 75}, "added_cations_1e14_per_cm2": {"Ga": 1.81, "Ta": 5.44}, "method": "Learned potentials made this structure. NEP89 quenched the two films, and PET-MAD relaxed them, and then, with every mass set to 25 u, melted the middle of the stack at 5000 K, held it at 3200 K for 4.5 ps, cooled it to 1400 K in 9 ps and then to 100 K, and relaxed it. r²SCAN at 500 eV (PAW, Γ point, dipole correction) then relaxed it for up to 12 steps, towards 0.12 eV/Å. Atoms tagged 0 stayed where the potentials put them, and those tagged 2 moved as one body. The undoped stacks' and crystalline oxides' values were calculated beforehand in the DFT code, with the same PAW files. A threshold shift is the vacuum step of a blank, which is the same stack with a layer of HfO₂, less this stack's.", "check_against_measurements": "This method missed its check: for six elements, differences between mean shifts were 0.32 V off, where 0.25 was allowed and predicting no change gives 0.44. That supports a large change's direction, and not its size. The other quantities are unchecked. No measured shift was compared for Ga.", "limits": "There is no silicon channel, gate metal or fixed charge, and the layer was put at the interface by hand. The potentials have no explicit long-range electrostatics. PET-MAD's energies favour large dipoles more than r²SCAN's do, so it probably exaggerates differences between layers. The slab's free faces can set its gap. The melt's height is fixed by an assumed volume for each oxide, which the added thickness mostly repeats.", "note": "This is one small glass. Its step scatters from glass to glass by 0.6 to 1.2 V, depending on the layer, so only the mean of many is a prediction. A state's shares are as the DFT code divides it among the atoms, and another division would give other shares.", "zero_of_the_shifts": "The blank only adds HfO₂ to HfO₂, which should shift nothing, yet its vacuum step lies 0.26 ± 0.05 V from that of the stack with no layer, for an unknown cause. So the zero of these shifts is unsure by about that much, and those from the blank were mostly more negative than the measured ones. This layer's mean shift is negative from the blank and positive from the stack with no layer, so the calculation doesn't show which way it moves a threshold.", "threshold_shift_of_all_cells_V": {"mean": -0.124, "standard_error": 0.075, "cells": 127, "mean_from_the_stack_with_no_layer": 0.145}, "r2SCAN": {"vacuum_step_hafnia_less_silica_eV": -0.475, "slab_gap_eV": 3.077, "highest_filled_state_shares": {"Si": 0.0, "O": 0.95, "Hf": 0.05, "Ta": 0.0, "Ga": 0.0}, "lowest_empty_state_shares": {"Si": 0.01, "O": 0.37, "Hf": 0.04, "Ta": 0.58, "Ga": 0.0}, "threshold_shift_V": -1.607, "largest_force_left_eV_per_angstrom": 0.423, "dopants": {"Ga": {"effective_coordination_number": 3.79, "oxygen_bond_angstrom": 1.843, "share_of_its_oxygens_on_Si": 0.38, "share_of_its_oxygens_on_Hf": 0.25}, "Ta": {"effective_coordination_number": 5.09, "oxygen_bond_angstrom": 1.943, "share_of_its_oxygens_on_Si": 0.29, "share_of_its_oxygens_on_Hf": 0.38}}, "Si_O_Si_bridges": 43, "oxygens_on_one_Si": 10, "O_O_bonds": 0}, "structure_from_the_learned_potentials": {"cell_angstrom": [10.5, 10.5, 29.0], "elements": "Si Si Si O O Si O Si O O O O O Si O Si O Si O O O Si O O Si O O O O O Si Si Si O Si Si O Si O O O O Si O Si O O O O O Si Si O O O Si Si O O O Si O O Si O O O O O O O O Hf O O O Hf O O O O O O O O O O O Hf Hf O O O O Hf O Hf Hf Hf Hf Hf O O O O Hf O Hf O Hf Hf O O O O Hf O O Hf O Hf Hf Hf O O Hf Hf O Hf Hf O O O O Hf O O O O O O O O O Ta O O O Ta O O Ta O O O O Ga O O Ga O O O Ta O Ta O O Ta O", "tags": "10000010011110101010001000001111110011000001101000111111111011110110100012221221221222211111122111212121121212221121112221122111221221211122122111111111111111111111111111", "positions_angstrom": [[4.189, 5.48, 11.765], [4.351, 6.326, 8.616], [2.448, 8.462, 7.768], [2.838, 4.144, 5.927], [7.627, 9.33, 5.07], [5.653, 1.527, 7.517], [5.175, 0.743, 8.823], [7.677, 0.293, 5.764], [6.146, 0.677, 6.198], [0.111, 4.098, 12.25], [6.466, 7.322, 11.41], [4.066, 6.126, 10.25], [3.803, 8.957, 13.805], [7.079, 5.138, 5.87], [7.244, 9.503, 10.141], [1.261, 4.443, 6.177], [1.642, 3.845, 10.134], [0.442, 7.311, 6.118], [4.174, 1.061, 12.929], [1.574, 8.473, 6.384], [0.241, 3.421, 5.376], [9.214, 2.897, 5.692], [8.062, 5.091, 11.863], [8.537, 1.519, 5.033], [8.112, 7.9, 5.7], [5.745, 7.101, 8.458], [7.882, 7.853, 7.321], [10.353, 6.924, 7.569], [9.556, 3.882, 9.898], [9.223, 9.998, 11.796], [0.114, 7.539, 9.058], [8.806, 9.953, 10.2], [7.889, 6.596, 11.219], [0.333, 6.133, 9.858], [7.291, 6.694, 8.31], [4.309, 4.074, 6.606], [6.002, 9.657, 12.483], [7.409, 7.997, 15.201], [3.362, 9.729, 8.115], [4.557, 2.524, 6.918], [8.149, 4.062, 5.308], [8.451, 0.153, 7.182], [8.473, 1.536, 8.05], [9.614, 8.724, 9.508], [4.059, 10.301, 9.45], [7.405, 5.312, 7.462], [1.516, 8.337, 9.075], [3.285, 7.091, 7.682], [7.002, 2.208, 8.12], [9.685, 7.836, 5.265], [6.081, 8.901, 11.1], [9.192, 3.845, 11.498], [8.116, 6.439, 9.64], [2.733, 4.892, 12.23], [8.117, 8.649, 13.907], [9.26, 8.707, 12.794], [2.848, 0.986, 11.986], [9.001, 0.916, 9.496], [0.912, 5.028, 15.983], [4.376, 4.826, 8.04], [1.646, 3.814, 11.747], [5.329, 4.318, 11.836], [2.034, 2.336, 12.234], [0.462, 4.586, 9.318], [0.984, 4.418, 7.797], [3.149, 0.712, 10.425], [4.681, 9.063, 10.298], [9.368, 2.627, 7.29], [0.058, 6.481, 18.157], [7.318, 6.586, 5.135], [1.026, 5.926, 5.54], [5.529, 4.662, 5.68], [1.303, 9.91, 19.826], [3.852, 6.517, 22.144], [6.339, 1.271, 23.903], [3.852, 10.017, 22.146], [6.297, 2.932, 19.699], [6.382, 6.518, 21.946], [1.134, 6.513, 21.968], [8.613, 4.709, 16.791], [6.338, 4.768, 23.901], [3.54, 1.263, 23.964], [1.921, 10.158, 15.368], [8.779, 8.265, 23.967], [1.094, 4.764, 23.924], [6.339, 8.274, 23.896], [9.109, 3.01, 22.152], [5.142, 4.674, 20.271], [6.433, 10.298, 19.743], [3.979, 8.287, 18.501], [5.492, 8.308, 20.249], [2.503, 6.164, 17.986], [8.059, 6.929, 18.9], [6.381, 10.024, 21.942], [2.391, 6.514, 23.547], [9.752, 0.331, 14.831], [1.384, 6.342, 19.888], [6.669, 4.748, 16.068], [10.226, 1.262, 22.447], [9.231, 1.27, 18.807], [7.632, 10.015, 23.531], [5.026, 6.548, 18.42], [1.136, 10.015, 21.966], [8.239, 9.855, 18.962], [10.361, 5.062, 20.358], [2.391, 3.013, 23.547], [5.328, 9.68, 18.141], [10.224, 4.762, 22.449], [6.195, 1.491, 18.193], [7.632, 6.515, 23.534], [2.391, 10.014, 23.548], [9.108, 10.013, 22.15], [10.47, 8.386, 20.047], [2.836, 10.292, 18.518], [6.384, 3.013, 21.944], [9.124, 5.064, 18.841], [9.936, 3.216, 18.332], [7.803, 1.611, 20.108], [7.632, 3.011, 23.533], [3.539, 8.264, 23.963], [4.97, 4.767, 22.428], [3.886, 4.706, 18.59], [6.395, 6.375, 19.871], [1.136, 3.008, 21.965], [3.854, 3.016, 22.148], [9.372, 8.343, 18.077], [4.315, 1.017, 17.655], [2.623, 4.874, 20.074], [4.969, 8.268, 22.425], [4.971, 1.267, 22.427], [2.536, 8.13, 19.904], [1.095, 8.266, 23.924], [8.778, 4.761, 23.965], [0.39, 8.2, 16.455], [10.225, 8.265, 22.449], [5.992, 4.146, 17.859], [0.085, 1.015, 20.229], [0.036, 10.249, 17.946], [1.095, 1.266, 23.924], [8.781, 1.261, 23.966], [6.877, 0.731, 14.355], [9.109, 6.514, 22.155], [3.538, 4.766, 23.962], [6.828, 3.447, 14.55], [1.55, 6.792, 16.453], [8.204, 2.711, 12.137], [3.623, 2.83, 18.066], [5.81, 8.51, 15.096], [1.88, 9.072, 13.937], [4.498, 0.632, 15.711], [1.908, 10.254, 12.479], [8.446, 1.624, 14.889], [9.545, 3.185, 14.651], [8.139, 8.472, 16.53], [4.485, 6.513, 13.021], [9.091, 7.409, 11.848], [0.505, 0.332, 16.24], [7.238, 6.406, 15.087], [0.176, 8.444, 13.485], [6.768, 3.77, 12.744], [3.381, 7.902, 16.519], [0.919, 2.101, 16.442], [8.573, 1.77, 16.71], [4.305, 7.161, 14.803], [4.751, 5.59, 15.689], [5.177, 10.431, 14.088], [7.603, 4.583, 19.977], [5.092, 1.285, 20.345], [10.275, 3.568, 16.359], [2.252, 7.086, 14.567]]}, "structure_after_r2SCAN": {"cell_angstrom": [10.5, 10.5, 29.0], "elements": "Si Si Si O O Si O Si O O O O O Si O Si O Si O O O Si O O Si O O O O O Si Si Si O Si Si O Si O O O O Si O Si O O O O O Si Si O O O Si Si O O O Si O O Si O O O O O O O O Hf O O O Hf O O O O O O O O O O O Hf Hf O O O O Hf O Hf Hf Hf Hf Hf O O O O Hf O Hf O Hf Hf O O O O Hf O O Hf O Hf Hf Hf O O Hf Hf O Hf Hf O O O O Hf O O O O O O O O O Ta O O O Ta O O Ta O O O O Ga O O Ga O O O Ta O Ta O O Ta O", "tags": "10000010011110101010001000001111110011000001101000111111111011110110100012221221221222211111122111212121121212221121112221122111221221211122122111111111111111111111111111", "positions_angstrom": [[4.231, 5.619, 11.778], [4.351, 6.326, 8.616], [2.448, 8.462, 7.768], [2.838, 4.144, 5.927], [7.627, 9.33, 5.07], [5.653, 1.527, 7.517], [5.147, 0.792, 8.831], [7.677, 0.293, 5.764], [6.146, 0.677, 6.198], [0.199, 4.273, 12.227], [6.552, 7.478, 11.436], [4.053, 6.21, 10.246], [3.921, 9.215, 13.811], [7.079, 5.138, 5.87], [7.293, 9.591, 10.087], [1.261, 4.443, 6.177], [1.718, 3.943, 10.124], [0.442, 7.311, 6.118], [4.205, 1.235, 12.74], [1.574, 8.473, 6.384], [0.241, 3.421, 5.376], [9.214, 2.897, 5.692], [8.121, 5.204, 11.863], [8.537, 1.519, 5.033], [8.112, 7.9, 5.7], [5.745, 7.101, 8.458], [7.882, 7.853, 7.321], [10.353, 6.924, 7.569], [9.598, 3.9, 9.936], [9.367, 10.079, 11.689], [0.118, 7.553, 9.048], [8.861, 10.001, 10.141], [7.949, 6.718, 11.215], [0.325, 6.157, 9.856], [7.291, 6.694, 8.31], [4.309, 4.074, 6.606], [6.113, 9.893, 12.429], [7.457, 8.406, 15.079], [3.362, 9.729, 8.115], [4.557, 2.524, 6.918], [8.149, 4.062, 5.308], [8.451, 0.153, 7.182], [8.473, 1.536, 8.05], [9.616, 8.756, 9.425], [4.033, 10.338, 9.448], [7.405, 5.312, 7.462], [1.524, 8.335, 9.076], [3.285, 7.091, 7.682], [7.002, 2.208, 8.12], [9.685, 7.836, 5.265], [6.141, 9.052, 11.099], [9.272, 3.968, 11.541], [8.122, 6.479, 9.64], [2.82, 4.949, 12.261], [8.252, 8.846, 13.772], [9.444, 8.817, 12.708], [2.816, 1.05, 11.919], [9.057, 0.972, 9.468], [0.936, 5.455, 15.886], [4.376, 4.826, 8.04], [1.719, 3.907, 11.739], [5.393, 4.478, 11.751], [1.983, 2.395, 12.187], [0.491, 4.613, 9.325], [0.984, 4.418, 7.797], [3.053, 0.756, 10.339], [4.718, 9.156, 10.322], [9.368, 2.627, 7.29], [0.225, 7.093, 17.932], [7.318, 6.586, 5.135], [1.026, 5.926, 5.54], [5.529, 4.662, 5.68], [1.481, 10.472, 19.655], [4.014, 7.1, 21.96], [6.501, 1.854, 23.72], [4.014, 10.6, 21.962], [6.482, 3.478, 19.569], [6.543, 7.1, 21.763], [1.296, 7.096, 21.784], [8.618, 5.284, 16.577], [6.5, 5.351, 23.717], [3.702, 1.846, 23.78], [2.133, 10.762, 15.134], [8.941, 8.848, 23.783], [1.256, 5.347, 23.74], [6.501, 8.856, 23.713], [9.27, 3.593, 21.968], [5.311, 5.244, 20.093], [6.575, 10.859, 19.554], [4.151, 8.831, 18.317], [5.628, 8.878, 20.059], [2.679, 6.707, 17.859], [8.258, 7.52, 18.827], [6.543, 10.607, 21.759], [2.553, 7.097, 23.363], [9.874, 0.744, 14.634], [1.58, 6.882, 19.725], [6.66, 5.113, 15.978], [10.388, 1.845, 22.263], [9.37, 1.785, 18.594], [7.794, 10.598, 23.348], [5.236, 7.102, 18.225], [1.297, 10.598, 21.782], [8.354, 10.394, 18.69], [10.521, 5.639, 20.145], [2.552, 3.596, 23.363], [5.464, 10.243, 17.954], [10.385, 5.345, 22.266], [6.346, 2.038, 18.04], [7.794, 7.098, 23.35], [2.552, 10.597, 23.364], [9.27, 10.596, 21.966], [10.619, 8.972, 19.866], [2.987, 10.847, 18.324], [6.545, 3.596, 21.76], [9.272, 5.655, 18.65], [9.929, 3.763, 18.141], [7.976, 2.116, 19.931], [7.793, 3.594, 23.349], [3.701, 8.847, 23.779], [5.132, 5.35, 22.244], [4.065, 5.239, 18.386], [6.558, 6.94, 19.712], [1.298, 3.591, 21.781], [4.016, 3.598, 21.964], [9.546, 8.887, 17.936], [4.46, 1.582, 17.478], [2.811, 5.427, 19.909], [5.131, 8.851, 22.242], [5.133, 1.85, 22.243], [2.692, 8.69, 19.714], [1.257, 8.849, 23.74], [8.94, 5.344, 23.781], [0.791, 8.721, 16.048], [10.386, 8.848, 22.265], [6.11, 4.608, 17.774], [0.236, 1.566, 19.996], [0.184, 10.734, 17.714], [1.257, 1.849, 23.74], [8.943, 1.844, 23.782], [6.976, 1.103, 14.149], [9.271, 7.097, 21.971], [3.7, 5.349, 23.778], [6.849, 3.794, 14.503], [1.737, 7.164, 16.286], [8.298, 2.843, 12.259], [3.729, 3.381, 17.848], [5.951, 9.096, 15.092], [1.983, 9.282, 14.062], [4.662, 1.21, 15.532], [1.966, 10.293, 12.457], [8.552, 2.024, 14.61], [9.577, 3.661, 14.448], [8.366, 8.656, 16.35], [4.593, 6.674, 12.999], [9.198, 7.487, 11.81], [0.68, 0.817, 16.004], [6.776, 6.896, 14.928], [0.343, 8.567, 13.398], [6.787, 3.941, 12.697], [3.61, 8.347, 16.329], [0.943, 2.598, 16.288], [8.686, 2.268, 16.449], [4.604, 7.451, 14.767], [4.633, 5.848, 15.801], [5.254, 10.76, 13.999], [7.772, 5.161, 19.778], [5.244, 1.846, 20.166], [10.258, 4.016, 16.165], [2.497, 7.283, 14.482]]}, "run_times": ["melt and quench of 2 cells with the learned potential PET-MAD, 64 runs (170 atoms): 2,412 to 5,219 s each on 4 vCPUs (AMD EPYC, Intel Xeon).", "r²SCAN relaxation, 128 runs (170 atoms): 120 to 754 s each on 16 vCPUs (AMD EPYC, Intel Xeon).", "HSE06 single point, 4 runs (170 atoms): 473 to 785 s each on 16 vCPUs (AMD EPYC, Intel Xeon)."]}